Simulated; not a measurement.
{"subject": "Segregation of Ti to the coincidence interface of Rh(111) with Ta-terminated WC-type TaN(0001)", "series": ["Guests at the coincidence interface of Rh(111) with Ta-terminated WC-type TaN(0001), in which the guest changes", "Ti at the interfaces of Rh (fcc), in which the other material or the faces that meet changes"], "method": "Plane-wave PAW r²SCAN, at a cutoff of 510 eV, with no spin–orbit coupling, zero-point energy or entropy. The periodic cell has 187 sites and one guest for every 1.00 nm² of the interface, 10.7 Å from its images. Its size is fixed, and its second interface, whose atoms are held, is 13.3 Å away across the Rh. The learned potential PET-MAD proposed forms at the interface from 27 starts. r²SCAN relaxed 7 of those forms, mostly the likeliest to be lowest. The perfect crystal, in a cell of 108 sites, was searched likewise. The starts had the guest both on sites and in holes, and an atom that it replaces goes to the perfect crystal. A guest beside a vacancy wasn't tried, and a large one may lie lower there. Nor was it tried on the sites of the TaN or inside that, where it may lie lower. Relaxations ran to 0.015 eV/Å, looser than the program's default, on 4 k-points with a Gaussian smearing of 0.25 eV. Each energy is a single point on 25 k-points, at a smearing of 0.15 eV, with a search for lower electronic states, extrapolated to no smearing. In those the program solves a few k-points and interpolates to the rest, which isn't its default, and the search's trials take a coarser mesh. The other cells' meshes are about as dense. The other methods are such single points on r²SCAN's lowest structures, scaled to their own volume of Rh: PBEsol (480 eV, lengths × 0.9943) and RPBE (480 eV, lengths × 1.0142). Neighbours are an element's atoms up to 1.25 times as far as its nearest. A segregation energy is a form's energy less that of the guest's lowest form in the perfect crystal, so a negative one means that the interface binds it. Whether the guest would dissolve or precipitate isn't tested.", "known_errors": "In our tests on 6 cases at interfaces, twice the area moved the lowest segregation energy by 0.04 eV on average (8% of the mean size, and at most 0.11 eV), and the change in the work of separation by 0.07 eV on average (8% of the mean size, and at most 0.18 eV). Harder searches on other potentials found a form over 0.05 eV lower, in the bulk or at the interface, in none of 20 random cases, and on the faces in 4 of 20. None of those tests had a compound wire or SiO2. ", "lab_check": "Too few measurements could be compared to pass or fail our segregation energies at interfaces. Against the only one, a loosely measured enthalpy at Al's interface with Al₂O₃, r²SCAN bound the guest too weakly, by 57% of the measured size.", "clean_interface": {"method": "r²SCAN", "surface_cells_of_wire_and_partner": [16, 13], "angle_between_their_shortest_lattice_vectors_deg": 13.9, "wire_strain_percent": 0, "partner_principal_strains_percent": [1.5, 1.5], "wire_thickness_A": 13.3, "partner_thickness_A": 10.9, "wire_atoms_in_a_full_layer": 16, "wire_atoms_added_at_the_interface": 0, "wires_outer_layers": [{"atoms": 16, "spacing_from_the_partners_first_layer_A": 2.23}], "pairs_across_the_interface": {"Rh-N": {"shortest_A": 3.6}, "Rh-Ta": {"shortest_A": 2.46, "within_3.74_A": {"pairs_per_nm2": 54.0, "mean_A": 2.97}}}, "work_of_separation_J_m2": 5.8, "work_of_parting_one_layer_within_the_wire_J_m2": 3.48, "found_by": "learned potentials' searches over translations and the number of the wire's atoms, with the lowest forms relaxed in r²SCAN. The orientation and termination were chosen, and the interface was kept sharp."}, "in_the_perfect_crystal": [{"form": "in place of Rh", "r²SCAN": {"site_without_the_guest": {"neighbours": "12 Rh at a mean 2.69 Å", "Voronoi_volume_A3": 13.7}, "guest_to_neighbours_A": {"Rh": [2.67, 2.68, 2.68, 2.68, 2.68, 2.68, 2.68, 2.68, 2.68, 2.68, 2.68, 2.68]}, "guest_Voronoi_volume_A3": 13.5, "largest_move_of_the_host_A": 0.03, "guest_Bader_charge_e": 1.56, "guest_Hirshfeld_moment_muB": 0.0}, "PBEsol": {"guest_Hirshfeld_moment_muB": 0.0}, "RPBE": {"guest_Hirshfeld_moment_muB": 0.0}}], "at_the_interface": [{"form": "in place of Rh, 3.4 Å from the plane", "such_places_per_nm2": 1.0, "r²SCAN": {"site_without_the_guest": {"neighbours": "12 Rh at a mean 2.70 Å", "Voronoi_volume_A3": 13.9}, "guest_to_neighbours_A": {"Rh": [2.65, 2.65, 2.65, 2.67, 2.67, 2.67, 2.69, 2.69, 2.69, 2.74, 2.74, 2.74]}, "guest_Voronoi_volume_A3": 13.7, "largest_move_of_the_host_A": 0.03, "guest_Bader_charge_e": 1.54, "guest_Hirshfeld_moment_muB": 0.0, "segregation_energy_eV": 0.19}, "PBEsol": {"guest_Hirshfeld_moment_muB": 0.0}, "RPBE": {"guest_Hirshfeld_moment_muB": 0.0}}, {"form": "in place of Rh, 3.4 Å from the plane", "such_places_per_nm2": 3.0, "r²SCAN": {"site_without_the_guest": {"neighbours": "12 Rh at a mean 2.71 Å", "Voronoi_volume_A3": 14.0}, "guest_to_neighbours_A": {"Rh": [2.62, 2.63, 2.66, 2.67, 2.67, 2.68, 2.68, 2.69, 2.71, 2.72, 2.78, 2.85]}, "guest_Voronoi_volume_A3": 13.8, "largest_move_of_the_host_A": 0.04, "guest_Bader_charge_e": 1.54, "guest_Hirshfeld_moment_muB": 0.0, "segregation_energy_eV": 0.21}}, {"form": "in place of Rh, 3.4 Å from the plane", "such_places_per_nm2": 3.0, "r²SCAN": {"site_without_the_guest": {"neighbours": "12 Rh at a mean 2.70 Å", "Voronoi_volume_A3": 13.9}, "guest_to_neighbours_A": {"Rh": [2.62, 2.64, 2.64, 2.65, 2.67, 2.67, 2.69, 2.7, 2.71, 2.72, 2.75, 2.85]}, "guest_Voronoi_volume_A3": 13.7, "largest_move_of_the_host_A": 0.07, "guest_Bader_charge_e": 1.54, "guest_Hirshfeld_moment_muB": 0.0, "segregation_energy_eV": 0.23}}, {"form": "in place of Rh, 3.3 Å from the plane", "such_places_per_nm2": 3.0, "r²SCAN": {"site_without_the_guest": {"neighbours": "12 Rh at a mean 2.71 Å", "Voronoi_volume_A3": 14.1}, "guest_to_neighbours_A": {"Rh": [2.63, 2.65, 2.67, 2.68, 2.68, 2.69, 2.7, 2.71, 2.72, 2.75, 2.77, 2.81]}, "guest_Voronoi_volume_A3": 14.0, "largest_move_of_the_host_A": 0.03, "guest_Bader_charge_e": 1.54, "guest_Hirshfeld_moment_muB": 0.0, "segregation_energy_eV": 0.26}}, {"form": "in place of Rh, 3.4 Å from the plane", "such_places_per_nm2": 3.0, "r²SCAN": {"site_without_the_guest": {"neighbours": "12 Rh at a mean 2.71 Å", "Voronoi_volume_A3": 14.0}, "guest_to_neighbours_A": {"Rh": [2.65, 2.65, 2.65, 2.66, 2.66, 2.67, 2.7, 2.7, 2.72, 2.73, 2.74, 2.8]}, "guest_Voronoi_volume_A3": 13.8, "largest_move_of_the_host_A": 0.06, "guest_Bader_charge_e": 1.54, "guest_Hirshfeld_moment_muB": 0.0, "segregation_energy_eV": 0.27}}, {"form": "in place of Rh, 3.4 Å from the plane (the tightest site)", "such_places_per_nm2": 3.0, "r²SCAN": {"site_without_the_guest": {"neighbours": "12 Rh at a mean 2.69 Å", "Voronoi_volume_A3": 13.7}, "guest_to_neighbours_A": {"Rh": [2.59, 2.62, 2.65, 2.65, 2.66, 2.66, 2.68, 2.71, 2.71, 2.71, 2.74, 2.76]}, "guest_Voronoi_volume_A3": 13.6, "largest_move_of_the_host_A": 0.04, "guest_Bader_charge_e": 1.53, "guest_Hirshfeld_moment_muB": 0.0, "segregation_energy_eV": 0.29}}, {"form": "in place of Rh, 1.1 Å from the plane (the roomiest site)", "such_places_per_nm2": 3.0, "r²SCAN": {"site_without_the_guest": {"neighbours": "2 Ta at a mean 2.77 Å and 9 Rh at a mean 2.71 Å", "Voronoi_volume_A3": 14.5}, "guest_to_neighbours_A": {"Rh": [2.46, 2.53, 2.56, 2.6, 2.61, 2.62, 2.72, 2.75, 2.93], "Ta": [2.77, 3.21, 3.28]}, "guest_Voronoi_volume_A3": 14.2, "largest_move_of_the_host_A": 0.27, "guest_Bader_charge_e": 1.44, "guest_Hirshfeld_moment_muB": 0.0, "segregation_energy_eV": 1.2}}], "lowest_form": {"segregation_energy_eV": {"r²SCAN": 0.19, "PBEsol": 0.13, "RPBE": 0.15}, "agreement": "The methods agree on the sign. In r²SCAN, PBEsol and RPBE the guest prefers the bulk. They span 0.06 eV, or 32% of the largest."}, "cohesion": {"method": "The cell is parted between its two materials by 13 Å of vacuum, with a dipole correction, and relaxed. The change in the work of separation is the guest's energy on the faces less that in its lowest form at the interface (Rice and Wang's measure), so a positive one strengthens it and a negative one embrittles it. This is ideal brittle parting, with no plasticity, and it matters only as far as the guest gathers there. r²SCAN relaxed 4 of the potential's forms on the faces. The two materials stay joined at the cell's second interface.", "lab_check": "This sort missed its lab check, of the sign of a guest's effect on adhesion. With the guest in the lowest form that counted on either face, r²SCAN (in some cases r²SCAN+rVV10) had the right sign in 12 of 13 cases where it lowers a measured adhesion, and in 6 of 11 where it raises one (3 of 11 before we found values on oxides' faces unsound, and stopped counting them). With the guest kept on the wire's face those were 9 of 13 and 9 of 11. Most of the measurements are loose, and a bare face can be far more reactive than a real one.", "doubts": ["Some of these results are doubtful; see the notes after them."], "with_the_guest_on_the_face_of_the_wire": {"form": "in place of Rh, 2.1 Å beneath the outermost plane of the face of Rh", "r²SCAN": {"site_without_the_guest": {"neighbours": "12 Rh at a mean 2.68 Å", "Voronoi_volume_A3": 13.6}, "guest_to_neighbours_A": {"Rh": [2.58, 2.58, 2.59, 2.66, 2.67, 2.67, 2.67, 2.67, 2.67, 2.74, 2.74, 2.74]}, "guest_Voronoi_volume_A3": 13.3, "largest_move_of_the_host_A": 0.02, "guest_Bader_charge_e": 1.56, "guest_Hirshfeld_moment_muB": 0.02, "change_in_work_function_eV": -0.04, "segregation_energy_eV": -0.31}, "PBEsol": {"guest_Hirshfeld_moment_muB": 0.0}, "RPBE": {"guest_Hirshfeld_moment_muB": 0.0}, "change_in_work_of_separation_eV_per_guest": {"r²SCAN": -0.49, "PBEsol": -0.41, "RPBE": -0.43}}, "with_the_guest_on_the_face_of_the_other_material": {"form": "added, 2.0 Å beyond the outermost plane of the face of TaN", "r²SCAN": {"guest_to_neighbours_A": {"Ta": [2.72, 2.72, 2.72]}, "largest_move_of_the_host_A": 0.04, "guest_Bader_charge_e": 0.48, "guest_Hirshfeld_moment_muB": 1.69, "change_in_work_function_eV": -0.98}, "PBEsol": {"guest_Hirshfeld_moment_muB": 1.54}, "RPBE": {"guest_Hirshfeld_moment_muB": 1.6}}, "notes_on_the_results": {"doubts": ["In r²SCAN, on the faces, the cell without the guest is magnetic, which may be an artefact.", "The clean Rh parts more easily within itself, so this isn't where the joint would break, and its own atoms may also gain by staying on the other face."]}}, "structure": {"about": "The lowest form at the interface, relaxed in r²SCAN, in Å, from the guest outwards. The interface is normal to z.", "cell": [[10.749, 0.0, 0.0], [-5.375, 9.309, 0.0], [-5.375, 3.103, 24.189]], "atoms": "Ti 0.00 0.00 0.00; Rh 2.65 0.04 -0.03; Rh -1.36 2.28 -0.03; Rh -1.29 -2.32 -0.03; Rh -2.67 -0.04 -0.04; Rh 1.30 2.33 -0.04; Rh 1.37 -2.29 -0.04; Rh 1.33 0.78 -2.20; Rh 0.01 -1.54 -2.21; Rh -1.34 0.76 -2.21; Rh 1.36 -0.75 2.26; Rh -1.32 -0.80 2.26; Rh -0.03 1.55 2.26; Rh -0.02 3.11 -2.21; Rh 2.70 -1.54 -2.21; Rh -2.69 -1.57 -2.21; Rh 0.14 -3.13 2.20; Rh -2.78 1.45 2.20; Rh 2.64 1.68 2.20; Ta 0.00 0.00 4.45; Rh -2.65 -3.01 2.26; Rh -1.28 3.80 2.26; Rh 3.94 -0.79 2.26; Rh 3.98 2.36 -0.10; Rh 0.05 -4.63 -0.10; Rh -4.04 2.27 -0.10; Rh -4.02 -2.32 0.01; Rh 4.02 -2.32 0.01; Rh 0.00 4.65 0.01; Rh -1.35 -0.78 -4.38; Rh 1.35 -0.78 -4.38; Rh 0.00 1.56 -4.38; Rh 2.67 3.11 -2.25; Rh 1.36 -3.87 -2.25; Rh -4.03 0.76 -2.25; Rh -2.69 3.09 -2.25; Rh 4.02 0.78 -2.25; Rh -1.33 -3.88 -2.25; Rh -4.18 -0.76 2.27; Rh 1.43 4.00 2.27; Rh 2.75 -3.24 2.27; Rh -2.68 -4.62 -0.04; Rh 5.34 -0.01 -0.04; Rh -2.66 4.63 -0.04; Ta -2.87 -0.75 4.46; Ta 2.09 -2.11 4.46; Ta 0.79 2.86 4.46; Ta -2.06 2.22 4.45; Ta 2.95 0.67 4.45; Ta -0.89 -2.90 4.45; Rh -2.69 1.58 -4.44; Rh -0.02 -3.12 -4.44; Rh 2.71 1.54 -4.44; Rh -3.99 3.77 2.06; Rh 4.04 -3.87 -2.20; Rh 5.38 -1.56 -2.20; Rh -4.02 -0.78 -4.42; Rh 1.34 3.87 -4.42; Rh 2.69 -3.10 -4.42; Rh -1.34 3.90 -4.42; Rh -2.71 -3.11 -4.42; Rh 4.05 -0.79 -4.42; Rh -5.49 1.57 2.06; N -1.65 0.49 5.91; N 1.25 1.18 5.91; N 0.40 -1.67 5.91; Rh 0.00 0.00 -6.51; Rh -5.37 3.10 -2.26; Rh 5.38 -3.10 2.36; Ta -4.88 1.41 4.44; N -0.82 3.36 5.94; N -2.50 -2.40 5.94; N 3.33 -0.97 5.94; Ta -1.25 5.07 4.49; Ta -3.76 -3.62 4.49; Ta 5.02 -1.45 4.49; Rh -2.66 0.05 -6.59; Rh 1.29 -2.34 -6.59; Rh 1.38 2.28 -6.59; Rh -5.36 1.54 -4.43; Rh -1.33 2.39 -6.58; Rh -1.40 -2.35 -6.58; Rh 2.74 -0.04 -6.58; Rh -4.03 3.89 -4.43; Ta 0.00 0.00 7.33; N -3.71 2.65 5.91; N -4.52 -0.25 5.94; N 2.05 4.04 5.94; N 2.48 -3.80 5.94; Ta -4.15 4.38 4.44; Rh 5.38 -3.10 -4.43; Ta -2.89 -0.71 7.34; Ta 0.83 2.86 7.34; Ta -2.06 2.16 7.34; Ta 2.06 -2.15 7.34; Ta 2.90 0.71 7.34; Ta -0.83 -2.87 7.34; Rh -6.65 3.97 2.06; Rh 6.71 -3.88 -2.20; Rh -4.02 2.36 -6.63; Rh -0.03 -4.67 -6.63; Rh 4.06 2.30 -6.63; Rh 4.03 -2.34 -6.64; Rh 2.66 -4.63 -6.62; Rh 5.42 0.01 -6.62; N 5.38 -3.10 5.96; Rh -1.24 0.86 -8.71; Rh 1.37 0.64 -8.71; Rh -0.13 -1.51 -8.71; Rh -6.73 3.87 -4.43; N -1.65 0.48 8.77; N 1.25 1.19 8.77; N 0.41 -1.67 8.77; Ta -4.95 1.43 7.33; Ta -1.24 5.02 7.35; Ta -3.72 -3.59 7.35; Ta 4.97 -1.43 7.35; N -6.60 1.89 5.91; Ta -7.09 3.52 4.44; Rh 0.14 3.11 -8.85; Rh -2.76 -1.44 -8.85; Rh 2.63 -1.67 -8.85; N -0.83 3.34 8.78; N -2.48 -2.39 8.78; N 3.31 -0.96 8.78; Ta -4.14 4.30 7.33; N -5.81 4.77 5.91; Rh 6.72 -2.32 -6.64; Rh 5.39 -4.66 -6.64; Rh -3.89 0.90 -8.92; Rh 2.73 2.92 -8.92; Rh 1.17 -3.82 -8.92; Rh -2.62 3.23 -8.91; Rh 4.11 0.65 -8.91; Rh -1.49 -3.89 -8.91; N -4.54 -0.23 8.78; N -3.72 2.63 8.78; Ta 0.00 0.00 10.21; Rh 5.36 -1.60 -8.91; Rh 4.08 -3.87 -8.91; Ta 0.83 2.86 10.21; Ta -2.89 -0.71 10.21; Ta 2.06 -2.15 10.21; Ta -2.06 2.16 10.21; Ta 2.90 0.71 10.21; Ta -0.83 -2.87 10.21; N 5.38 -3.10 8.78; N -2.90 5.49 8.78; Ta -7.03 3.57 7.33; Rh -5.37 3.10 -8.98; N -6.61 1.91 8.78; Ta -1.72 0.42 -11.08; Ta 1.22 1.28 -11.08; Ta 0.50 -1.70 -11.08; Ta -1.24 5.02 10.21; Rh 8.06 -4.70 -6.62; Ta -4.95 1.44 10.22; N -5.79 4.77 8.78; Ta 3.32 -0.88 -11.09; N -1.65 0.49 11.64; N 1.25 1.18 11.64; N 0.40 -1.68 11.64; Rh 6.69 -3.84 -8.91; Ta -5.78 -1.43 10.21; Ta -4.14 4.30 10.22; Ta 2.51 -3.86 -11.09; Ta -3.77 2.58 -11.11; Ta 4.12 1.97 -11.11; Ta -0.35 -4.56 -11.11; N -0.82 3.36 11.61; N -2.50 -2.40 11.61; N 3.33 -0.97 11.61; N -4.52 -0.25 11.61; N -3.71 2.65 11.64; Ta 6.16 -0.24 -11.09; Ta 5.38 -3.10 -11.11; Ta -7.03 3.57 10.22; N -8.68 4.04 8.78; N 5.38 -3.10 11.59; N -2.90 5.51 11.61; Ta 4.48 -6.00 -11.09; N -6.59 1.89 11.64; N -5.81 4.76 11.64; Ta 8.33 -2.44 -11.09; Ta 7.46 -5.21 -11.09; Ta -9.10 5.72 10.21; N -8.70 4.04 11.61"}, "run_times": ["relaxations with the learned potential PET-MAD, which propose the guest's sites, 3 runs (108 to 187 atoms): 91 to 261 s each on 16 vCPUs (AMD EPYC, Intel Xeon).", "r²SCAN relaxation, 4 runs (108 to 109 atoms): 135 to 463 s each on 8 vCPUs (AMD EPYC, Intel Xeon).", "r²SCAN single point, with a search for lower electronic states, in the DFT code, 3 runs (108 to 187 atoms): 35 to 117 s each on one H200.", "r²SCAN single point, with a search for lower electronic states, in the DFT code, 8 runs (108 to 187 atoms): 442 to 9,919 s each on 16 vCPUs (AMD EPYC, Intel Xeon).", "PBEsol stresses of the perfect crystal, for its lattice, in the DFT code (1 atoms): 6 s on 16 vCPUs (AMD EPYC).", "PBEsol single point, with a search for lower electronic states, in the DFT code (108 atoms): 244 s on 16 vCPUs (AMD EPYC).", "PBEsol single point, with a search for lower electronic states, in the DFT code, 5 runs (108 to 188 atoms): 25 to 64 s each on one H100.", "RPBE stresses of the perfect crystal, for its lattice, in the DFT code (1 atoms): 5 s on 16 vCPUs (AMD EPYC).", "RPBE single point, with a search for lower electronic states, in the DFT code (108 atoms): 301 s on 16 vCPUs (AMD EPYC).", "RPBE single point, with a search for lower electronic states, in the DFT code, 3 runs (108 to 187 atoms): 24 to 68 s each on one H200.", "r²SCAN relaxation, 2 runs (187 atoms): 17 to 68 s each on one H200.", "r²SCAN relaxation, 8 runs (187 atoms): 469 to 787 s each on 16 vCPUs (AMD EPYC, AMD EPYC 9755, Intel Xeon).", "PBEsol single point, with a search for lower electronic states, in the DFT code, 2 runs (187 atoms): 43 to 46 s each on one H200.", "RPBE single point, with a search for lower electronic states, in the DFT code, 4 runs (187 to 188 atoms): 54 to 80 s each on one H100.", "r²SCAN relaxation, 5 runs (187 to 188 atoms): 72 to 163 s each on one H100.", "r²SCAN single point, with a search for lower electronic states, in the DFT code, 3 runs (187 to 188 atoms): 134 to 291 s each on one H100."]}